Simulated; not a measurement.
{"formula": "YMn6Ge6", "space_group": "P6/mmm", "property": "altermagnetism and spin splitting", "method": {"name": "r²SCAN", "program": "dft", "known_error": "Its classing of a given order agreed with a second analysis for all 137 antiferromagnets in our tests, so it is as sure as the calculated order and structure."}, "notes": ["The remaining notes are on the crystal's structure and ground state.", "r²SCAN can give a metal moments that are too large, or that the real one lacks, and can choose the wrong order."], "structure": {"cell": {"a": 5.183, "c": 8.145}, "sites": [["Y", "1a", 0, 0, 0], ["Mn", "6i", 0.5, 0, 0.2517], ["Ge", "2c", "1/3", "2/3", 0], ["Ge", "2d", "1/3", "2/3", 0.5], ["Ge", "2e", 0, 0, 0.3448]], "relaxed_in": "r²SCAN", "starting_structure": "a calculated one from the Materials Project"}, "values": {"is_altermagnet": false, "largest_spin_moment_within_a_sphere_μB": 2.46, "best_other_order_less_best_altermagnet_meV_per_magnetic_atom": -172}, "measured": ["Measured: ordered moment 1.98 μB (for Mn, 2 K, neutron diffraction)."], "ground_state": {"method": "r²SCAN", "program": "dft", "energy_above_hull_meV_per_atom": 36, "magnetic_order": "antiferromagnetic"}, "notes_on_the_results": {"notes": ["In the calculated order, spins are parallel out to 4.04 Å, and opposed in all of the Mn–Mn pairs at 4.10 Å and in none at 4.49 Å. The real crystal's pattern can be another.", "It isn't an altermagnet, since a translation takes one spin's atoms to the other's, which makes the two spins' bands the same at every k-point. Of the orders that were searched, the best altermagnet lies 172 meV per Mn higher. That compares the best order of each sort on the structure and k-points of the search's rougher runs, and so leaves out what each gains by relaxing."]}}